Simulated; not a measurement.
{"fragment": "TiF3", "formula": "TiF3", "face": "γ-TiAl(110)", "about": "Part of a network of reactions for the thermal atomic layer deposition of TiAl on itself. The slab was cut from the crystal at rev-vdW-DF2's lattice (a = 2.808, c = 4.064 Å), and is 8.4 Å thick, with its lowest 57% of atoms held and Al outermost. Its indices are those of the usual four-atom cell, whose a is √2 times that one. In rev-vdW-DF2 it had the lowest surface energy, by only 1 to 3%, of 8 endings of 5 low-index faces that aren't polar, each in its smallest cell, at chemical potentials midway between those of the film's equilibria with its two neighbouring solids. In rev-vdW-DF2's tests of this slab with Cl, CO and an adatom, a finer k-mesh than the energies' moved an energy of adsorption by up to 0.02 eV (1.3%), a wider cell (where the site was the same) by 0.02 eV (1.4%), and more held layers by 0.09 eV (6.0%), where the percentages are of those energies' mean size. The film is taken to be this form of the crystal, though it may grow in another, or be amorphous. The clean slab has no moment in rev-vdW-DF2, but r²SCAN+rVV10 has a magnetic state that is 5 meV an atom lower, which isn't used.", "method": "Plane-wave PAW DFT. rev-vdW-DF2 made the structures and vibrations, from starts that learned potentials proposed, and r²SCAN+rVV10, optB88-vdW and RPBE are single points on those structures. optB88-vdW is close kin to rev-vdW-DF2, so their agreement shows little, and RPBE has no dispersion, so it binds large fragments too weakly. A star marks what is adsorbed. Each fragment is alone in its cell on a clean face, where a film that grows is crowded and rough. Energies are electronic, with no zero-point energy unless they say so. The slab is Al48Ti36, with its lowest 48 atoms held, in a cell of 1.37 nm² by 25 Å, with a dipole correction. Its k-mesh is 2×2 shifted for structures and 3×3 for energies, which are extrapolated from a Gaussian smearing of 0.2 eV. Each energy had a search for lower electronic states. rev-vdW-DF2's also tested for a magnet, and the other methods have spin only where it found one. Free molecules and solids were relaxed in rev-vdW-DF2 too, in cells and meshes of their own, and each method has one cutoff for them and the slab. Atoms count as bonded within 1.22 times the sum of their covalent radii plus 0.1 Å, and hollows of different stacking aren't told apart. Wavenumbers are with the slab held still, so by the reduced mass the stretch of a bond to one of its atoms is too low, by up to about half where that atom is much the lighter.", "search": "The learned potential PET-MAD relaxed 112 starts, which were made by docking it at random sites. It then tried 64 changes to the lowest. Another learned potential relaxed 144 more starts. DFT relaxed 4 of the proposed structures.", "known_errors": ["Against 9 binding energies of H, O and small molecules on Ru, Rh and Ir, derived from measurements, the mean absolute error was 0.33 eV (29% of the mean size) in rev-vdW-DF2, 0.49 (43%) in r²SCAN+rVV10, 0.33 (29%) in optB88-vdW and 0.29 (25%) in RPBE. In rev-vdW-DF2, all of them were too strong. RPBE's error is mostly that of NH₃ and two alkanes, which it binds too weakly or not at all. In rev-vdW-DF2, 7 differences between them of over 0.2 eV (0.61 on average) were 25% off, and 100% had the right sign. So rev-vdW-DF2 missed our pass mark (0.2 eV and 25%, with differences under 50% off and 85% right in sign). Trends between faces are barely tested. No measured case had a halogen, a precursor or a large ligand, or was on Mo or a compound.", "In all 26 whole reactions that were checked against tabulated enthalpies (of metal halides, carbonyls and RuO₄), all four methods put the way from the gaseous precursor to the film too far uphill, by a mean 1.6 to 1.9 eV a molecule (47% to 57% of the mean size). Their spread doesn't show this error, and how it's shared among the steps is unknown.", "A random 75 early fragments were searched again, about three times as hard and from another seed. In rev-vdW-DF2 that found a state over 0.1 eV lower (3% of a mean formation energy) in 6 of them, by at most 0.8 eV. The larger ones among them had had about 50 to 65 starts on PET-MAD, where later ones have 112."], "first_starts_that_became_something_else_on_PET-MAD": {"TiF2* + F*": 6}, "adsorption_energy_eV": {"reaction": "TiF3(g) → TiF3*", "unpaired_electrons_in_the_gas": 1, "rev-vdW-DF2": -2.68, "r²SCAN+rVV10": -2.85, "optB88-vdW": -2.74, "RPBE": -1.83, "range": "1.02 eV, 40% of their mean size (0.17 eV without RPBE)", "signs": "agree"}, "formation_energy_eV": {"reaction": "Ti(solid) + 3 HF(g) → TiF3* + 1.5 H2(g)", "rev-vdW-DF2": -5.88, "r²SCAN+rVV10": -6.32, "optB88-vdW": -6.2, "RPBE": -5.2, "range": "1.12 eV, 19% of their mean size (0.44 eV without RPBE)", "signs": "agree"}, "desorption": {"about": "Whole, by detailed balance with an ideal gas, assuming that every collision sticks with no barrier, on 15 sites a nm². It may react sooner. The adsorbate's atoms vibrate harmonically on a rigid slab, with imaginary modes and those under 50 cm⁻¹ raised to that, which understates the entropy of what is loosely bound.", "°C": [200, 300, 400], "rev-vdW-DF2_zero_point_change_on_adsorbing_eV": 0.03, "free_energy_of_adsorption_at_10_Pa_eV": {"rev-vdW-DF2": [-1.26, -0.98, -0.7], "r²SCAN+rVV10": [-1.43, -1.15, -0.87], "optB88-vdW": [-1.32, -1.04, -0.76], "RPBE": [-0.41, -0.13, 0.15]}, "log10_rate_constant_per_s": {"rev-vdW-DF2": [-9.5, -4.7, -1.4], "r²SCAN+rVV10": [-11.4, -6.3, -2.7], "optB88-vdW": [-10.2, -5.3, -1.8], "RPBE": [-0.5, 2.7, 5.0], "range": [10.9, 9.0, 7.7], "range_without_RPBE": [1.9, 1.6, 1.3]}}, "in_rev-vdW-DF2": {"bonded": "Ti to 4 Al and 1 Ti; F to 1 Al (×3)", "bonds_to_the_slab_Å": {"Ti1–Ti(s)": [2.58], "Ti1–Al(s)": [2.77, 2.8, 2.83, 2.93], "F2–Al(s)": [1.89], "F3–Al(s)": [1.86], "F4–Al(s)": [1.89]}, "own_bonds_Å": {"Ti1–F2": 1.98, "Ti1–F3": 2.02, "Ti1–F4": 1.99}, "bader_charge_e": -1.45, "bader_charges_e": {"Ti1": 1.12, "F2": -0.85, "F3": -0.85, "F4": -0.86}, "work_function_eV": {"clean": 4.29, "with_it": 4.41}, "d_band_centre_of_the_bonded_atoms_when_clean_eV": 1.13, "moment_of_the_cell_μB": 0.22, "largest_move_of_a_slab_atom_Å": 0.17, "wavenumbers_cm-1": "115 120 141 149 197 209 279 292 309 406 429 474", "poses_and_their_eV_above_it_on_the_structures_mesh": [["Ti to 4 Al and 1 Ti; F to 1 Al (×3)", 0.0], ["Ti to 4 Al and 1 Ti; F to 1 Al (×2)", 0.15]], "structure_Å": "Ti1 0.00 0.00 1.33; F2 -1.33 -1.37 1.85; F3 -1.44 1.30 1.88; F4 1.53 1.14 1.89; Ti(s) 0.01 -0.03 -1.26; Al(s) 2.16 -1.46 -0.02; Al(s) -2.03 -1.50 0.10; Al(s) 2.18 1.35 0.13; Al(s) -2.04 1.43 0.13"}, "doubts": ["Some of these results are doubtful; see the notes after them."], "notes_on_the_results": {"doubts": ["It has a moment, but r²SCAN+rVV10 would make the whole slab a magnet. So that method ran without spin, and its energy includes rev-vdW-DF2's change with spin, of -0.01 eV.", "It has a moment in RPBE that differs from rev-vdW-DF2's by over 2 μB, so that energy may include the slab's own magnetism."]}, "run_times": ["a search for a fragment's poses with the learned potential PET-MAD (88 atoms): 463 s on 16 vCPUs (AMD EPYC).", "relaxations with a learned potential, and not DFT (88 atoms): 16 s on one shared H100.", "rev-vdW-DF2 relaxation of a slab, 5 runs (84 to 88 atoms): 24 to 294 s each on 16 vCPUs (AMD EPYC, Intel Xeon).", "rev-vdW-DF2 single point on a slab, with a search for lower electronic states, 4 runs (84 to 88 atoms): 22 to 290 s each on 16 vCPUs (AMD EPYC, Intel Xeon).", "r²SCAN+rVV10 single point on a slab, with a search for lower electronic states, 2 runs (84 to 88 atoms): 85 to 310 s each on 16 vCPUs (AMD EPYC, Intel Xeon).", "optB88-vdW single point on a slab, with a search for lower electronic states, 2 runs (84 to 88 atoms): 35 to 212 s each on 16 vCPUs (AMD EPYC).", "RPBE single point on a slab, with a search for lower electronic states, 2 runs (84 to 88 atoms): 26 to 551 s each on 16 vCPUs (AMD EPYC).", "rev-vdW-DF2 force constants of an adsorbate by finite differences in the DFT code (88 atoms): 1,234 s on 16 vCPUs (Intel Xeon)."]}